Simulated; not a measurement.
{"formula": "RbKCl2F2", "space_group": "I4mm", "property": "electric field gradients and quadrupole couplings", "method": {"name": "r²SCAN", "program": "dft", "known_error": "In our tests on 74 crystals, 83 quadrupole couplings of various elements lay typically 10% from the measured ones, and within 25% four times in five, though small ones can be far off."}, "notes": ["The gradients are for atoms at rest. Vzz is the tensor's principal value of largest size. A coupling is the size of eQVzz/h, for the isotope's tabulated quadrupole moment Q (Stone, IAEA, INDC(NDS)-0833, 2021). A site's number counts its element's sites in the structure's order.", "The remaining notes are on the crystal's structure and ground state.", "The gap of a halide in r²SCAN is typically 25 to 35% too narrow, by our tests."], "structure": {"cell": {"a": 3.879, "c": 18.637}, "sites": [["Rb", "2a", 0, 0, 0], ["K", "2a", 0, 0, 0.3398], ["Cl", "2a", 0, 0, 0.6141], ["Cl", "2a", 0, 0, 0.7262], ["F", "2a", 0, 0, 0.478], ["F", "2a", 0, 0, 0.8504]], "relaxed_in": "r²SCAN", "starting_structure": "a calculated one from the Open Quantum Materials Database"}, "values": {"sites": {"Rb": {"Vzz_1e21_V_per_m2": 3.78, "asymmetry": 0.0, "isotope": "87Rb", "quadrupole_coupling_size_MHz": 12.2, "highest_NQR_line_MHz": 6.11}, "K": {"Vzz_1e21_V_per_m2": 0.41, "asymmetry": 0.0, "isotope": "39K", "quadrupole_coupling_size_MHz": 0.597, "highest_NQR_line_MHz": 0.299}, "Cl1": {"Vzz_1e21_V_per_m2": 47.6, "asymmetry": 0.0, "Vzz_axis": "along c (towards a neighbouring Cl)", "isotope": "35Cl", "quadrupole_coupling_size_MHz": 94.1, "highest_NQR_line_MHz": 47.0}, "Cl2": {"Vzz_1e21_V_per_m2": 52.8, "asymmetry": 0.0, "Vzz_axis": "along c (along its bonds to Cl and F)", "isotope": "35Cl", "quadrupole_coupling_size_MHz": 104, "highest_NQR_line_MHz": 52.1}, "F1": {"Vzz_1e21_V_per_m2": 3.79, "asymmetry": 0.0}, "F2": {"Vzz_1e21_V_per_m2": 5.88, "asymmetry": 0.0}}}, "ground_state": {"method": "r²SCAN", "program": "dft", "energy_above_hull_meV_per_atom": 5, "magnetic_order": "none"}, "notes_on_the_results": {"notes": ["By Löwdin's projections, Cl1's p orbital along the axis of Vzz holds 1.16 electrons, and the two across it 1.98 each on average; Cl2's p orbital along the axis of Vzz holds 1.09 electrons, and the two across it 1.98 each on average. These counts move charge from anions to cations, so they compare only between sites with like neighbours, and to about 0.03 electron. In our tests such counts followed large changes of a gradient, but not always those of about 10%."]}, "run_times": {"this_property": ["r²SCAN single point with electric field gradients (6 atoms, 256 k-points): 16 s on 4 vCPUs (Intel Xeon).", "r²SCAN single point (6 atoms, 256 k-points): 17 s on 4 vCPUs (Intel Xeon).", "Together these used 2.2 vCPU-minutes."]}}